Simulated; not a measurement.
{"formula": "La3TiBi5", "space_group": "P6_3/mcm", "property": "surface energy and work function", "of": {"face": "(1 0 -1 1)", "terminations": ["Bi, with La at 0.18 Å beneath it as cut", "LaBi, with Bi at 0.43 Å beneath it as cut"]}, "method": {"name": "r²SCAN+rVV10 on a slab", "program": "dft", "known_error": "In our r²SCAN tests, work functions were 0.2 eV too low on average and up to 0.7 (37 faces of 16 crystals), and five elements' mean surface energies within 21% of measurement; compounds' are untested."}, "notes": ["The surface stress is rough: in our test on one face of a metal, it went from 0.8 to 1.9 N/m with the mesh and the thickness.", "The slab's two sides differ, so its energy and stress are their means, and any pair of numbers is in the order of the terminations.", "The slab is bare and stoichiometric. A learned potential (PET-OMat) chose its cut and starting positions, from which r²SCAN+rVV10 relaxed it, with its middle held. A reconstruction may have been missed, and no other thickness was tried.", "The values leave out spin–orbit coupling."], "structure": {"cell": {"a": 9.751, "c": 6.455}, "sites": [["La", "6g", 0.3813, 0, 0.25], ["Ti", "2b", 0, 0, 0], ["Bi", "4d", "1/3", "2/3", 0], ["Bi", "6g", 0.7496, 0, 0.25]], "relaxed_in": "r²SCAN+rVV10", "starting_structure": "a measured one from the Crystallography Open Database", "slab": {"atoms": 54, "thickness_A": 15.4, "surface_cell": {"a": 9.75, "b": 11.69, "gamma": 65.4}}}, "values": {"mean_surface_energy_J_per_m2": 0.95, "work_function_eV": [4.04, 3.73], "mean_tensile_surface_stress_averaged_over_directions_N_per_m": 0.7, "outer_atoms_move_out_from_slab_middle_A": [{"Bi": 0.07}, {"Bi": -0.01, "La": -0.27}]}, "ground_state": {"method": "r²SCAN+rVV10", "program": "dft", "energy_above_hull_meV_per_atom": 0, "magnetic_order": "none"}, "notes_on_the_results": {"notes": ["The cut breaks 17.4 La–Bi (3.27 to 3.59 Å), 2.9 La–La (3.97 Å), 2.9 Ti–Bi (2.93 Å), 1.9 Bi–Bi (3.23 Å) and 1.0 Ti–Ti (3.23 Å) bonds per nm², for the two new faces together.", "Another cut of this face gives 0.92 J/m².", "Another cut of this face gives 0.93 J/m²."]}, "run_times": {"this_property": ["The learned potential PET-OMat, first guess at the structure, which DFT may not use (18 atoms): 9 s on 4 vCPUs (AMD EPYC).", "The learned potential PET-OMat, screening and relaxations of candidate slabs, 4 runs: from 49 s (at most 112 atoms, 1 face) to 4.3 min (at most 112 atoms, 11 faces) on 16 vCPUs (AMD EPYC), summing to 7.4 min.", "r²SCAN+rVV10 relaxation in a fixed cell, 6 runs (cell with vacuum): from 48 s (36 atoms, 16 k-points, 5 steps) to 9.0 min (108 atoms, 8 k-points, 8 steps) on 16 vCPUs (AMD EPYC), summing to 22 min.", "r²SCAN+rVV10 relaxation in a fixed cell (108 atoms, 8 k-points, cell with vacuum, 7 steps): 4.2 min on 32 vCPUs (AMD EPYC).", "r²SCAN+rVV10 single point, 13 runs: from 19 s (18 atoms, 396 k-points) to 7.1 min (108 atoms, 18 k-points, cell with vacuum) on 16 vCPUs (AMD EPYC), summing to 31 min.", "Together these used 18 vCPU-hours.", "These runs were for 7 cuts of its faces together."]}}